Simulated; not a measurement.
{"formula": "BaZn2V2O8", "space_group": "P-3", "property": "electric field gradients and quadrupole couplings", "method": {"name": "r²SCAN", "program": "dft", "known_error": "In our tests on 74 crystals, 83 quadrupole couplings of various elements lay typically 10% from the measured ones, and within 25% four times in five, though small ones can be far off."}, "notes": ["The gradients are for atoms at rest. Vzz is the tensor's principal value of largest size. A coupling is the size of eQVzz/h, for the isotope's tabulated quadrupole moment Q (Stone, IAEA, INDC(NDS)-0833, 2021). A site's number counts its element's sites in the structure's order.", "The remaining notes are on the crystal's structure and ground state.", "In our tests on thirteen oxides of pentavalent V, the gap in r²SCAN was from 13% narrower than the measured one to 30% wider, and more often wider."], "values": {"sites": {"Ba": {"Vzz_1e21_V_per_m2": -0.41, "asymmetry": 0.0, "isotope": "137Ba", "quadrupole_coupling_size_MHz": 2.35, "highest_NQR_line_MHz": 1.17}, "Zn": {"Vzz_1e21_V_per_m2": -1.57, "asymmetry": 0.0, "isotope": "67Zn", "quadrupole_coupling_size_MHz": 4.63, "highest_NQR_line_MHz": 1.39}, "V": {"Vzz_1e21_V_per_m2": -1.44, "asymmetry": 0.0, "Vzz_axis": "along c (towards a neighbouring O)", "isotope": "51V", "quadrupole_coupling_size_MHz": 1.8, "highest_NQR_line_MHz": 0.387}, "O1": {"Vzz_1e21_V_per_m2": 4.32, "asymmetry": 0.0, "isotope": "17O", "quadrupole_coupling_size_MHz": 2.67, "highest_NQR_line_MHz": 0.802}, "O2": {"Vzz_1e21_V_per_m2": 3.27, "asymmetry": 0.66, "isotope": "17O", "quadrupole_coupling_size_MHz": 2.02, "highest_NQR_line_MHz": 0.566}}}, "structure": {"cell": {"a": 5.553, "c": 8.146}, "sites": [["Ba", "1a", 0, 0, 0], ["Zn", "2d", "1/3", "2/3", 0.2915], ["V", "2d", "1/3", "2/3", 0.7284], ["O", "2d", "1/3", "2/3", 0.524], ["O", "6g", 0.0187, 0.4066, 0.8026]], "relaxed_in": "r²SCAN", "starting_structure": "a calculated one, made by putting other elements into a structure from the Materials Project or the Crystallography Open Database and relaxing it with the learned potential PET-OMat"}, "ground_state": {"method": "r²SCAN", "program": "dft", "energy_above_hull_meV_per_atom": 1, "magnetic_order": "none"}, "notes_on_the_results": {"notes": ["By Löwdin's projections, V's d orbitals hold 3.27 electrons, and dxy + dx²−y² − (dxz + dyz)/2 − dz² is −0.05, with z along the axis of Vzz. These counts move charge from anions to cations, so they compare only between sites with like neighbours, and to about 0.03 electron. A positive imbalance makes Vzz more positive, but uneven p orbitals, which aren't counted, often outweigh it."]}, "run_times": {"this_property": ["r²SCAN single point with electric field gradients (13 atoms, 192 k-points): 11 s on 4 vCPUs (AMD EPYC).", "r²SCAN single point (13 atoms, 192 k-points): 17 s on 4 vCPUs (AMD EPYC).", "Together these used 1.9 vCPU-minutes."]}}